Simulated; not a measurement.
{"guest": "Ge", "face": "NiAl(100)", "about": "Ge in place of Al, from the face inwards. That bears on whether it gathers at the face of a growing film of NiAl, or is buried in it. The face was cut from the crystal with a = 2.88 Å, with Al outermost.", "method": "Plane-wave PAW DFT in VASP 6.6.1, with its usual datasets at 450 eV. rev-vdW-DF2 made the structures, from the proposals of the learned potential PET-MAD. RPBE, BEEF-vdW and r²SCAN+rVV10 are single points on those, with all lengths scaled to each one's own lattice. The face is an ideal one, in a small cell with no other defect, and energies are electronic unless they say otherwise. The slab is Al40Ni32, 11.5 Å thick with its lowest 24 atoms held, in a cell of 0.66 nm² by 25 Å. Its k-mesh is 3×3 for structures and 4×4 shifted for energies, which are extrapolated from a Gaussian smearing of 0.2 eV, and have a dipole correction. The slab's runs have no spin, and each state was tested for a magnet from one start in rev-vdW-DF2. Against rev-vdW-DF2's, lengths are +1.3% in RPBE, +0.7% in BEEF-vdW, -0.7% in r²SCAN+rVV10. The guest is counted from solid Ge, and the atom that it replaces from solid Al, which needn't be in equilibrium with this compound.", "search": "One Al atom was replaced in each of 3 of its planes. At each site, PET-MAD relaxed 32 starts up to 1.5 Å off the site, and DFT the lowest one or two that stayed within 2.4 Å of it and left the other atoms on theirs. Any structure in which whole planes of the film had slid was set aside, even if lower, since these values are for the unfaulted film. The guest may be lower between the atoms, on top of the face, or where a neighbour has filled the site, none of which is sought here, and nor is any barrier.", "known_errors": ["Our check against measurements, mostly quoted ones, had only lone atoms in pure metals, with no halogen and only two on a lattice site. It added the interstitials' zero-point energies. For the deepest H's energy against the enthalpy of solution in the bulk, in 14 cases (H), rev-vdW-DF2 was off by a mean 0.11 eV (24% of their mean size), and by 21% in the changes between them, which met our mark. The first figure is 42% in RPBE, 52% in BEEF-vdW and 23% in r²SCAN+rVV10. For the face's state against the deepest, beside the enthalpy of segregation, in 15 cases (C, S, Si and H), rev-vdW-DF2 was off by a mean 0.29 eV (23% of their mean size), and by 56% in the changes between them, which missed our mark. The first figure is 25% in RPBE, 25% in BEEF-vdW and 30% in r²SCAN+rVV10. Those on a lattice site were off by 0.70 eV (50%) and 0.75 eV (79%), against measurements that we had marked beforehand as weak.", "In random samples, the differences between a case's states and tops moved by a mean 0.01 eV (1% of their mean size) and at most 0.10 eV, in 174 cases, with two more k-points each way in rev-vdW-DF2. Lone atoms' formation energies then moved by a mean 0.01 eV (1% of their mean size) and at most 0.14 eV, in 171 cases. The Bader charges' grid wasn't tested.", "Our DFT code, a second code with its own datasets, differed on the energies between states and tops by a mean 0.02 eV (1% of their mean size) and at most 0.14 eV, in 122 cases, and in r²SCAN+rVV10 by a mean 0.02 eV (1% of their mean size) and at most 0.15 eV, in 122 cases. It didn't repeat the formation energies.", "On lattice sites, a larger slab moved those differences in rev-vdW-DF2 by a mean 0.11 eV (13% of their mean size) and at most 0.53 eV, in 18 cases, and the formation energies by a mean 0.09 eV (5% of their mean size) and at most 0.59 eV, in 20 cases.", "Between the atoms, a larger slab moved those differences in rev-vdW-DF2 by a mean 0.08 eV (4% of their mean size) and at most 0.37 eV, in 9 cases, and the formation energies by a mean 0.05 eV (4% of their mean size) and at most 0.20 eV, in 9 cases.", "With three times the starts, on the same potential, 1 of 119 states and 1 of 15 tops were new or over 0.05 eV lower."], "sites": [{"site_under_the_outermost_atoms_Å": 0.0, "the_guest_lies": "in the site", "formation_energy_eV": {"rev-vdW-DF2": 0.11, "RPBE": 0.07, "BEEF-vdW": 0.04, "r²SCAN+rVV10": 0.24, "range": "0.20 eV, 174% of their mean size", "signs": "agree"}, "energy_over_that_at_5.7_Å_eV": {"rev-vdW-DF2": -0.99, "RPBE": -1.05, "BEEF-vdW": -1.12, "r²SCAN+rVV10": -0.89, "range": "0.23 eV, 23% of their mean size", "signs": "agree"}, "in_rev-vdW-DF2": {"move_off_the_site_Å": 0.32, "height_over_the_clean_face's_outermost_atoms_Å": 0.32, "nearest_neighbours_Å": {"Ni": [2.63, 2.63, 2.63, 2.63], "Al": [2.9, 2.9, 2.9, 2.9, 3.14]}, "bader_charge_e": -0.24, "largest_move_of_a_film_atom_Å": 0.03, "it_and_its_neighbours_Å": "Ge 0.00 0.00 0.32; Ni 2.01 0.00 -1.37; Ni 0.00 2.01 -1.37; Ni 0.00 -2.01 -1.37; Ni -2.01 0.00 -1.37; Al 2.03 -2.03 -0.02; Al -2.03 2.03 -0.02; Al -2.03 -2.03 -0.02; Al 2.03 2.03 -0.02; Al 0.00 0.00 -2.82"}}, {"site_under_the_outermost_atoms_Å": 2.9, "the_guest_lies": "in the site", "formation_energy_eV": {"rev-vdW-DF2": 1.15, "RPBE": 1.17, "BEEF-vdW": 1.21, "r²SCAN+rVV10": 1.22, "range": "0.07 eV, 6% of their mean size", "signs": "agree"}, "energy_over_that_at_5.7_Å_eV": {"rev-vdW-DF2": 0.05, "RPBE": 0.05, "BEEF-vdW": 0.05, "r²SCAN+rVV10": 0.09, "range": "0.04 eV, of values near zero", "signs": "agree"}, "in_rev-vdW-DF2": {"move_off_the_site_Å": 0.01, "height_over_the_clean_face's_outermost_atoms_Å": -2.86, "nearest_neighbours_Å": {"Ni": [2.48, 2.48, 2.48, 2.48, 2.49, 2.49, 2.49, 2.49], "Al": [2.9, 2.91, 2.92, 2.92, 2.92, 2.92]}, "bader_charge_e": -0.07, "largest_move_of_a_film_atom_Å": 0.05, "it_and_its_neighbours_Å": "Ge 0.00 0.00 -2.86; Ni -2.03 0.00 -4.29; Ni 0.00 2.03 -4.29; Ni 2.03 0.00 -4.29; Ni 0.00 -2.03 -4.29; Ni 2.02 0.00 -1.41; Ni 0.00 -2.02 -1.41; Ni -2.02 0.00 -1.41; Ni 0.00 2.02 -1.40; Al 0.00 0.00 -5.76; Al 0.00 0.00 0.05; Al -2.06 2.07 -2.86; Al -2.06 -2.07 -2.86; Al 2.07 2.07 -2.86; Al 2.07 -2.07 -2.86"}}, {"site_under_the_outermost_atoms_Å": 5.7, "the_guest_lies": "in the site", "formation_energy_eV": {"rev-vdW-DF2": 1.1, "RPBE": 1.12, "BEEF-vdW": 1.16, "r²SCAN+rVV10": 1.13, "range": "0.06 eV, 5% of their mean size", "signs": "agree"}, "in_rev-vdW-DF2": {"move_off_the_site_Å": 0.0, "height_over_the_clean_face's_outermost_atoms_Å": -5.73, "nearest_neighbours_Å": {"Ni": [2.46, 2.46, 2.46, 2.46, 2.46, 2.46, 2.46, 2.47], "Al": [2.88, 2.91, 2.91, 2.91, 2.91, 2.91]}, "bader_charge_e": -0.06, "largest_move_of_a_film_atom_Å": 0.03, "it_and_its_neighbours_Å": "Ge 0.00 0.00 -5.73; Ni 2.02 0.00 -4.32; Ni 0.00 -2.02 -4.32; Ni -2.02 0.00 -4.32; Ni 0.00 2.02 -4.32; Ni 0.00 2.03 -7.13; Ni -2.03 0.00 -7.13; Ni 2.03 0.00 -7.13; Ni 0.00 -2.03 -7.13; Al 0.00 0.00 -8.60; Al 0.00 0.00 -2.82; Al -2.06 2.06 -5.73; Al 2.06 2.06 -5.73; Al 2.06 -2.06 -5.73; Al -2.06 -2.06 -5.73"}}], "doubts": ["Some of these results are doubtful; see the notes after them."], "notes_on_the_results": {"doubts": ["The clean slab may be a magnet, as its test with spin gave no usable energy."]}, "run_times": ["rev-vdW-DF2 single points on a crystal at several volumes in VASP, 3 runs (1 to 2 atoms): 364 to 756 s each on 16 vCPUs (AMD EPYC).", "RPBE single points on a crystal at several volumes in VASP, 3 runs (1 to 2 atoms): 19 to 40 s each on 16 vCPUs (AMD EPYC).", "BEEF-vdW single points on a crystal at several volumes in VASP, 3 runs (1 to 2 atoms): 347 to 414 s each on 16 vCPUs (AMD EPYC).", "r²SCAN+rVV10 single points on a crystal at several volumes in VASP, 3 runs (1 to 2 atoms): 86 to 207 s each on 16 vCPUs (AMD EPYC).", "a search with the learned potential PET-MAD, 4 runs (72 atoms): 40 to 73 s each on 16 vCPUs (AMD EPYC, Intel Xeon).", "rev-vdW-DF2 relaxation of a slab in VASP, with the learned potential PET-MAD choosing the steps, 5 runs (72 atoms): 341 to 627 s each on 16 vCPUs (AMD EPYC, Intel Xeon).", "rev-vdW-DF2 single point on a slab in VASP, with Bader's charges by critic2, 4 runs (72 atoms): 371 to 515 s each on 16 vCPUs (AMD EPYC, Intel Xeon).", "RPBE, BEEF-vdW and r²SCAN+rVV10 single points on a slab in VASP, 4 runs (72 atoms): 1,926 to 2,628 s each on 16 vCPUs (AMD EPYC, Intel Xeon).", "rev-vdW-DF2 test for spin in VASP, 4 runs (72 atoms): 5,121 to 11,467 s each on 16 vCPUs (AMD EPYC, Intel Xeon)."]}